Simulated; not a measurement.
{"formula": "K2Ag4S3", "space_group": "C2/m", "property": "point defect", "of": {"defect": "F on S's site", "site": ["S", "4i", 0.354, 0, 0.4595]}, "method": {"name": "HSE06 supercell at one k-point, with the atoms held where r²SCAN left them after a search in PBEsol, and corrected for its size", "program": "VASP 6.6.1, with our DFT code for the band gap and the permittivities, and pydefect 0.10.1 for the correction"}, "notes": ["Only the nearest neighbours are listed, so longer bonds may be left out.", "The remaining notes are on the crystal's structure and ground state.", "r²SCAN puts Cu's and Ag's filled d levels too high, so such a compound's gap is typically 0.6 to 1.1 eV too narrow, and can close."], "caution": "Some of these results are doubtful; see the notes after them.", "values": {"host_band_gap_eV": 0.88, "stable_charges": [1, -1], "further_charges_may_be_stable": true, "transition_levels": [{"charges": "+1/-1", "above_valence_band_eV": 0.81, "below_conduction_band_eV": 0.06}]}, "structure": {"cell": {"a": 17.573, "b": 4.265, "c": 11.586, "beta": 108.25}, "sites": [["K", "4i", 0.1679, 0, 0.3404], ["K", "4i", 0.3134, 0, 0.1587], ["Ag", "4i", 0.092, 0, 0.0111], ["Ag", "4i", 0.0888, 0, 0.5848], ["Ag", "4i", 0.4777, 0, 0.8677], ["Ag", "4i", 0.4868, 0, 0.6223], ["S", "4i", 0.0332, 0, 0.7753], ["S", "4i", 0.3378, 0, 0.886], ["S", "4i", 0.354, 0, 0.4595]], "relaxed_in": "r²SCAN", "starting_structure": "a measured one from the Crystallography Open Database"}, "ground_state": {"method": "r²SCAN", "program": "our DFT code", "energy_above_hull_meV_per_atom": 0, "magnetic_order": "none"}, "notes_on_the_results": {"notes": ["Charges from +1 to −1 were calculated, in a supercell of 54 atoms whose images lie 10.9 Å apart. There, at one mean-value k-point, away from Γ, VASP relaxed 13 defect structures with PBEsol, and then, with r²SCAN, the best at each charge that the defect held. A relaxation stops, often at its first step in the second functional, once it is predicted to gain under 4 meV more in the first or 8 meV in the second, and that gain is counted. One that runs out of steps may have up to 50 meV left. The size correction (after Kumagai and Oba) uses a static permittivity of 8 to 22 by axis, from our DFT code's perturbation theory with r²SCAN. That functional gives this crystal a direct gap of only 0.38 eV, so the permittivity is a rough one, from a coarse k-mesh that avoids the points of high symmetry. Of two sites it is on the one that is lowest at a charge of +1, by 0.49 eV in PBEsol. Its other charges were started only there, and on another site its levels may differ.", "VASP then ran HSE06 on three of the defect's structures and on the perfect cell, with the atoms held. Those are the states that were stable in r²SCAN or might become so, and the hybrid hasn't tested any other charge. The valence-band top is the perfect cell's highest level, moved by r²SCAN's step from its k-point to the true top, and the gap of 0.9 eV is HSE06's by our DFT code.", "As the Fermi level rises through the gap, the defect's charge goes from +1 to −1. (+1/−1) lies 0.81 eV above the valence-band top and 0.06 eV below the conduction-band bottom. It takes more than one electron at once, but there the charge 0 lies 0.04 eV higher by a hydrogen-like estimate, so near that a negative U isn't shown.", "Counting from the valence-band top, the study from r²SCAN's energies, in the same gap, has (+1/−1) at 0.77 eV.", "At a charge of +1, it has 1 Ag at 2.16 Å and 3 K at 2.62 Å, where S had 4 Ag at 2.48 to 3.22 Å and 4 K at 3.13 to 3.33 Å (of which 1 K is now 4.34 Å away and 3 Ag are now 3.53 to 3.97 Å away), and lies 0.8 Å off the site, and 5 Ag atoms have moved 0.6 to 0.7 Å off their sites. At a charge of −1, it has 1 Ag at 2.29 Å and 3 K at 2.50 to 2.53 Å, where S had 4 Ag at 2.48 to 3.22 Å and 4 K at 3.13 to 3.33 Å (of which 1 K is now 4.62 Å away and 3 Ag are now 3.76 to 4.60 Å away), and lies 1.5 Å off the site, and one Ag atom has moved 1.0 Å towards the defect's site.", "It didn't settle on every site, so a lower one may have been missed.", "The level (+1/−1) lies so near the conduction-band bottom that the charge −1 may not be stable."], "on_the_method": {"known_error": "Twenty donors' levels were 0.13 eV from measured ones on average, but the eight deeper than 0.1 eV were 0.3 off and the worst 1.2."}}, "run_times": {"this_property": ["Our DFT code, r²SCAN single point (18 atoms, 36 k-points): 22 s on 4 vCPUs (Intel Xeon).", "Our DFT code, HSE06 single point, 2 runs (18 atoms, 60 k-points): 3.1 to 3.4 min each on 32 vCPUs (Intel Xeon).", "Our DFT code, r²SCAN single point with band energies (18 atoms, 60 k-points, bands at 4 k-points): 51 s on 4 vCPUs (Intel Xeon).", "Our DFT code, r²SCAN DFPT permittivity and Born charges with their ground state (18 atoms, 25 k-points): 9.2 min on 16 vCPUs (Intel Xeon).", "Our DFT code, r²SCAN DFPT Γ-point phonons with their ground state (18 atoms, 25 k-points): 14 min on 16 vCPUs (AMD EPYC).", "pydefect, finite-size charge corrections, 14 runs: 2 to 4 s each on 4 vCPUs, summing to 35 s.", "Its runs, timed or not, include those on the perfect crystal, and the semilocal search for the defect's structures."]}}